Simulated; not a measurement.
{"formula": "Ag2CdGaF8", "space_group": "P2/m", "property": "refractive index and optical absorption", "method": {"name": "r²SCAN by independent particles, moved to HSE06's gap, without excitons, local fields, phonons or spin–orbit coupling", "program": "dft", "known_error": "We have no test on magnets, and in our tests on 54 other crystals with direct gaps over 1.2 eV, it missed the refractive index measured below the gap by 3% on average."}, "notes": ["The onsets share the error of HSE06's gap. We have no test on such magnets, and in our tests on 44 magnetic insulators of 3d metals HSE06 missed the measured gap by 0.7 eV on average.", "Coordinates of k are in the reciprocal axes of the conventional cell.", "The remaining notes are on the crystal's structure and ground state.", "r²SCAN can choose the wrong magnetic order, or give one to a crystal that really has none."], "caution": "Some of these results are doubtful; see the notes after them.", "values": {"refractive_index_at_long_wavelengths": 2.14, "electronic_permittivity": 4.56, "refractive_index_at_589_nm": 1.47, "refractive_index_at_589_nm_by_polarisation": {"along b": 1.11, "at 29° from a": 1.55, "at 33° from c": 1.7}, "birefringence_at_long_wavelengths": 1.326, "birefringence_at_589_nm": 0.589, "abbe_number": null, "onset_of_direct_absorption_at_1_per_μm_eV": 0.97, "onset_above_band_gap_eV": 0.14, "onset_of_direct_absorption_at_10_per_μm_eV": 0.97, "direct_absorption_at_589_nm_per_μm": 0.47, "efficiency_of_an_ideal_solar_cell_0.5_μm_thick_by_direct_absorption_percent": 16.8}, "structure": {"cell": {"a": 5.026, "b": 6.653, "c": 5.163, "beta": 94.14}, "sites": [["Ag", "2i", 0, 0.2639, 0], ["Cd", "1g", 0.5, 0, 0.5], ["Ga", "1h", 0.5, 0.5, 0.5], ["F", "2m", 0.1506, 0, 0.2238], ["F", "2n", 0.185, 0.5, 0.2705], ["F", "4o", 0.3619, 0.2877, 0.6969]], "relaxed_in": "r²SCAN", "starting_structure": "a calculated one from the Alexandria database"}, "ground_state": {"method": "r²SCAN", "program": "dft", "energy_above_hull_meV_per_atom": 41, "magnetic_order": "ferromagnetic", "kind_of_order_is_decided_in_this_method": false}, "notes_on_the_results": {"notes": ["Every transition is moved up by 0.50 eV, which makes the least direct gap 0.97 eV, as in HSE06. The band gap in HSE06 is 0.83 eV, and without phonons nothing is absorbed between the two.", "The transition across r²SCAN's least direct gap, at a point near k = (0.06, 0.3, 0.4), is weak: its Kane energy 2|p|²/m is 0.05 eV, as a mean over polarisations. No transition at that point up to 3.0 eV higher has a mean Kane energy of 1 eV. But absorption is strong just above that gap, so the transition across the least direct gap doesn't describe the edge.", "Some polarisation reaches 1 per μm at 0.97 eV, and at 1.38 eV all of them do, a spread of 0.41 eV. The first polarisation lies along b and the last at 31° from c, 90° apart.", "Up to 8 eV, the mean ε₂, smoothed by 0.1 eV, has peaks of 0.61 at 3.4 eV and 1.4 at 4.5 eV.", "Light of 589 nm lies above the direct gap, so the index there is the real part of a complex one, which we haven't tested and which can change fast with the wavelength. The mean index rises by 0.1873 from 656 to 486 nm, for an Abbe number of 2.5, which doesn't count, since the crystal absorbs at or near those wavelengths.", "Sunlight (AM1.5G) offers 52.8 mA/cm² above the band gap of 0.83 eV, of which a film 500 nm thick on a mirror, with no reflection at its front, absorbs 34.0 by direct transitions. With only the radiative loss of a perfect absorber with that gap, a film's efficiency would be 16.8%. That is as uncertain as the absorption near the edge.", "The shift exceeds the gap that it corrects, so the strength of the absorption near the edge is uncertain. Where that absorption is strong, the index is uncertain too, even at long wavelengths. In a magnet one shift for all transitions is crude, and those within an ion's own shell, which colour many such crystals, are missing.", "The remaining notes are on the crystal's structure and ground state.", "The magnetic order is undecided, since the lowest states are too close to rank with confidence.", "The gap depends on the order: in r²SCAN and on the same k-points, another state, with opposed spins and no net moment, has a gap that is 0.08 eV wider.", "Without a U, the gap in r²SCAN of a compound with moments on an open d shell can be several times too narrow."]}, "run_times": {"this_property": ["HSE06 single point with band energies, 2 runs (12 atoms, 48 k-points, bands at 9 k-points, spin-polarised): 39 to 47 s each on 16 vCPUs (Intel Xeon).", "PBEsol+U single point, 2 runs (12 atoms, 20 k-points, spin-polarised): 6 to 7 s each on 4 vCPUs (Intel Xeon).", "PBEsol+U search for the lowest filling of the orbitals (12 atoms, 20 k-points, spin-polarised, light settings): 30 s on 4 vCPUs (Intel Xeon).", "r²SCAN single point with independent-particle optics (12 atoms, 240 k-points, 60-point k-mesh for the optics, 102 bands, k·p interpolation between the k-points, spin-polarised): 15 s on 16 vCPUs (AMD EPYC).", "r²SCAN single point with independent-particle optics (12 atoms, 240 k-points, 1 k-point for the optics, 15 empty bands, spin-polarised): 40 s on 16 vCPUs (Intel Xeon).", "Together these used 40 vCPU-minutes."]}}